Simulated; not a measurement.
{"formula": "BaSI", "space_group": "C2/m", "property": "orbital make-up of the electronic states", "method": {"name": "r²SCAN+rVV10, with Löwdin's projections of the states", "program": "our DFT code", "known_error": "In our tests on 61 crystals, our DFT code and VASP agreed within 0.05 eV on a centre and 1 point on a share nine times in ten, but another choice of orbitals often changes a share by 10 to 60% of itself, and typically moves a centre by 0.1 eV, or by 0.3 for an early metal's d and 0.7 for a metal's p."}, "notes": ["Our DFT code projects the states on free atoms' orbitals, made orthogonal by Löwdin's method, and our own script averages over energy, so counts and shares are approximate.", "A shell's centre is the mean energy of the middle 80% of its filled states, over all its element's atoms, and its marks are the means around their 10% and 90% points. Its count includes its share of the bonds, so a formally empty shell has one too.", "Energies are from the valence-band top, and states are counted down to −17 eV. A shell may have gaps between its marks, so its centre is a mean and needn't be a level. Weight in a distant band can pull a mark far out, and the centre too.", "The shares of the highest filled and the lowest empty state are means over any states that are degenerate with them. Those within 0.3 eV can differ, since a flatter band nearby can outweigh that state.", "The rest of the states lies in shells that aren't named, such as most elements' outer s, or in no orbital, as between the atoms. Most metals' empty p shells aren't projected on, so their neighbours' counts and shares take in part of that weight.", "The empty d shell of Ba is projected on for the shares, and not for the counts.", "The d shell of Ba is wide enough to take in part of the neighbours' states, so its weight in the filled states can be too high.", "These states are calculated without spin–orbit coupling, which would split Ba 5p and I 5p.", "The remaining notes are on the crystal's structure and ground state.", "The gap in r²SCAN+rVV10 is typically 20 to 30% too narrow, by our tests."], "caution": "The crystal's structure or ground state is in some doubt; see the notes after the results.", "structure": {"cell": {"a": 7.67, "b": 6.333, "c": 8.838, "beta": 92.47}, "sites": [["Ba", "4i", 0.2032, 0, 0.7785], ["S", "4g", 0, 0.3338, 0], ["I", "4i", 0.2392, 0, 0.3674]], "relaxed_in": "r²SCAN+rVV10", "starting_structure": "a calculated one from the Alexandria database"}, "values": {"filled_shells": {"Ba 5p": {"electrons_per_atom": 6.0, "centre_eV": -12.81, "lower_mark_eV": -13.3, "upper_mark_eV": -12.0}, "S 3p": {"electrons_per_atom": 4.8, "centre_eV": -2.61, "lower_mark_eV": null, "upper_mark_eV": -0.5}, "I 5p": {"electrons_per_atom": 5.7, "centre_eV": -2.22, "lower_mark_eV": -3.2, "upper_mark_eV": -1.5}}, "shares_within_0.3_eV_of_the_valence_band_top_percent": {"S 3p": 89, "Ba 5d": 7, "I 5p": 2, "the rest": 2}, "shares_within_0.3_eV_of_the_conduction_band_bottom_percent": {"S 3p": 48, "Ba 5d": 29, "I 5p": 2, "the rest": 21}, "shares_of_the_highest_filled_state_percent": {"S 3p": 91, "Ba 5d": 7, "the rest": 1}, "shares_of_the_lowest_empty_state_percent": {"S 3p": 45, "Ba 5d": 32, "I 5p": 1, "the rest": 22}}, "ground_state": {"method": "r²SCAN+rVV10", "program": "our DFT code", "energy_above_hull_meV_per_atom": 47, "magnetic_order": "none"}, "notes_on_the_results": {"notes": ["Part of S 3p lies far down, among the s bands, which pull its lower mark down to −6.0 eV, so that isn't given as a value.", "The highest energy at which Ba 5p holds most of the states is −12.40 eV, and the next band begins 0.20 eV above that.", "The remaining notes are on the crystal's structure and ground state.", "The crystal's relaxation moved far from the starting structure.", "The crystal's strongest bonds, judged by their lengths, formed layers before its relaxation, and now form a three-dimensional network."]}, "run_times": {"this_property": ["Our DFT code, r²SCAN+rVV10 single point with density of states, 2 runs (6 atoms, 75 k-points, 1,008-point k-mesh for the density of states): 17 to 25 s each on 16 vCPUs (Intel Xeon).", "Of these, the runs added for the analysis of the shells (methods run: r²SCAN+rVV10) used 4.5 vCPU-minutes.", "Of these, the runs added for the analysis of the band edges (methods run: r²SCAN+rVV10) used 6.7 vCPU-minutes.", "A calculation may also rest on runs that weren't added for it."]}}